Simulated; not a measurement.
{"formula": "BaMgZnS3", "space_group": "Cmcm", "property": "lattice thermal conductivity", "of": {"temperature_K": 300}, "method": {"name": "the phonons' Boltzmann equation with three-phonon, four-phonon and isotope scattering, and wave-like tunnelling between branches, on forces from r²SCAN", "program": "The DFT code, phono3py 4.13 and FourPhonon 1.3, with our own scripts for the force constants", "known_error": "In our test of r²SCAN near 300 K on 44 crystals that are bonded in three dimensions, it lay typically 13% above single crystals' measured values and 50% above polycrystals', and one in ten was off by a factor of 2."}, "notes": ["The crystal is taken as perfectly ordered, and any mixing of its elements on one kind of site, as in a solid solution, would usually lower the conductivity, and greatly if their masses differ widely.", "The conductivity is a mean over directions, for the perfect lattice as it is at 0 K, whether or not that survives to this temperature.", "The force constants were fitted to the forces in 118 randomly displaced supercells, with Born charges found by perturbation theory with r²SCAN.", "The strongest bonds set the cubic forces' share, which says little of a loosely held atom.", "The carriers' medians are weighted by the heat that each mode carries, and that of the free path needn't be the product of the other two. These medians follow whichever modes still carry the heat, so more scattering can raise them.", "Branches are counted from the lowest at each wavevector.", "The phonons' mesh has 750 wavevectors, and a listed mode's share of the heat is that of all its equivalent wavevectors together. The modes nearest Γ also stand for the longer waves that the mesh misses, so their shares, and those of the lowest frequencies, depend on the mesh.", "Tunnelling between branches is in the conductivity, and is left out of the shares of the heat and of the medians.", "An element's sites are numbered in the order in which the structure lists them.", "Wavevectors q are in the reciprocal axes of the conventional cell.", "The remaining notes are on the crystal's structure and ground state.", "The gap in r²SCAN is typically 20 to 30% too narrow, by our tests."], "structure": {"cell": {"a": 3.97, "b": 13.571, "c": 9.92}, "sites": [["Ba", "4c", 0, 0.2524, 0.25], ["Mg", "4a", 0, 0, 0], ["Zn", "4c", 0, 0.5325, 0.25], ["S", "4c", 0, 0.9361, 0.25], ["S", "8f", 0, 0.3737, 0.5575]], "relaxed_in": "r²SCAN", "starting_structure": "a calculated one from the Alexandria database"}, "values": {"conductivity_W_per_m_K": 1.9, "conductivity_by_axis_W_per_m_K": {"a": 2.6, "b": 1.7, "c": 1.3}, "isotopically_pure_conductivity_W_per_m_K": 1.9, "conductivity_in_100_nm_grains_W_per_m_K": 1.5, "conductivity_by_axis_within_one_100_nm_grain_W_per_m_K": {"a": 2.1, "b": 1.1, "c": 1.2}, "frequency_below_which_heat_is_carried_in_100_nm_grains_cm-1": {"50%": 74, "90%": 191}, "percent_of_heat_by_the_lowest_three_branches_in_100_nm_grains": 41, "lattice_thermal_diffusivity_mm2_per_s": 1.1, "isochoric_heat_capacity_MJ_per_m3_K": 1.72, "heat_carriers": {"median_free_path_nm": 9.4, "median_speed_km_per_s": 2.2, "median_lifetime_ps": 4.7, "percent_of_heat_capacity_that_carries_half_the_heat": 1.4}, "frequency_below_which_heat_is_carried_cm-1": {"50%": 59, "90%": 174}, "percent_of_heat_by_frequency_cm-1": {"0 to 25": 22, "25 to 50": 24, "50 to 75": 15, "75 to 100": 13, "100 to 125": 8, "125 to 150": 3, "150 to 175": 5, "175 to 200": 3, "200 to 225": 2, "over 225": 4}, "percent_of_heat_by_branch": {"1": 11, "2": 19, "3": 24, "4": 3, "5": 5, "6": 7, "7 to 36": 32}, "modes_that_carry_the_most_heat": [{"branch": 3, "at": "q = (0, 1/5, 0)", "equivalent_wavevectors": 2, "frequency_cm-1": 23, "speed_km_per_s": 4.7, "lifetime_ps": 72, "percent_of_heat": 5.7}, {"branch": 2, "at": "q = (1/15, 1/5, 0)", "equivalent_wavevectors": 4, "frequency_cm-1": 21, "speed_km_per_s": 2.7, "lifetime_ps": 86, "percent_of_heat": 4.5}, {"branch": 3, "at": "q = (1/15, 0, 0)", "equivalent_wavevectors": 2, "frequency_cm-1": 29, "speed_km_per_s": 5.1, "lifetime_ps": 37, "percent_of_heat": 4.1}, {"branch": 2, "at": "q = (0, 0, 1/5)", "equivalent_wavevectors": 2, "frequency_cm-1": 19, "speed_km_per_s": 2.8, "lifetime_ps": 36, "percent_of_heat": 1.5}, {"branch": 3, "at": "q = (1/15, 1/5, 0)", "equivalent_wavevectors": 4, "frequency_cm-1": 38, "speed_km_per_s": 5.0, "lifetime_ps": 8.6, "percent_of_heat": 1.5}, {"branch": 1, "at": "q = (0, 1/5, 1/5)", "equivalent_wavevectors": 4, "frequency_cm-1": 22, "speed_km_per_s": 2.7, "lifetime_ps": 25, "percent_of_heat": 1.5}, {"branch": 3, "at": "q = (0, 2/5, 0)", "equivalent_wavevectors": 2, "frequency_cm-1": 46, "speed_km_per_s": 4.6, "lifetime_ps": 20, "percent_of_heat": 1.3}, {"branch": 2, "at": "q = (1/15, 2/5, 1/5)", "equivalent_wavevectors": 8, "frequency_cm-1": 35, "speed_km_per_s": 2.5, "lifetime_ps": 18, "percent_of_heat": 1.3}], "heat_capacity_weighted_anharmonic_linewidth_percent_of_frequency": 3.8, "cubic_forces_at_classical_thermal_displacements_percent_of_harmonic": 20, "four_phonon_percent_of_heat_carrying_phonons_scattering": 10, "tunnelling_percent_of_conductivity": 10}, "ground_state": {"method": "r²SCAN", "program": "dft", "energy_above_hull_meV_per_atom": 35, "magnetic_order": "none"}, "notes_on_the_results": {"notes": ["The conductivity would be 11% higher without four-phonon scattering, and unchanged in the relaxation-time approximation.", "Our own correction for the longest sound waves, which phono3py's mesh samples poorly, gives 10% of the conductivity.", "The grains' walls are taken to scatter every phonon. The conductivity in grains includes 0.19 W/(m K) of tunnelling, which was calculated again with the walls' scattering added to the modes' widths. The values by axis within one grain include tunnelling.", "Tunnelling isn't calculated again for the mean values without four-phonon scattering and with one isotope of each element, but is held at 0.19 W/(m K).", "By the fitted force constants, the lowest optical mode at Γ is 59 cm⁻¹, moving the atoms mostly along a, with 80% of its kinetic energy on Ba and 11% on S; and the lowest mode of the waves that double the cell, at q = (0, 0, 1/2), is 32 cm⁻¹, moving the atoms mostly along b, with 56% of its kinetic energy on Ba, 24% on S (17% on S2) and 15% on Zn. Under 40 cm⁻¹ the fit can be off by tens of cm⁻¹, and can hide a weak instability. A mode can be low because its atoms are heavy, so these shares needn't show which atom is held most loosely.", "A separate calculation of its harmonic spectrum, by frozen waves, found no imaginary mode at its own wavevectors."]}, "run_times": {"this_property": ["Drawing of randomly displaced supercells: 1 s on 4 vCPUs (AMD EPYC).", "r²SCAN single point, 104 runs: from 5 s (48 atoms, 2×2×2 k-mesh) to 31 s (60 atoms, 24 k-points) on 16 vCPUs (AMD EPYC), summing to 19 min.", "r²SCAN single point, 18 runs: from 15 s to 23 s (both of those: 36 atoms, 2×2×2 k-mesh) on 4 vCPUs (AMD EPYC), summing to 6.1 min.", "r²SCAN DFPT permittivity and Born charges with their ground state (12 atoms, 81 k-points, further k-points of its own for the field's response): 23 s on 16 vCPUs (AMD EPYC).", "phono3py and FourPhonon, phonon Boltzmann transport with three-phonon scattering and randomly sampled four-phonon processes, after a fit of force constants to given forces (12 atoms, 750 three-phonon q-points): 8.4 min on 16 vCPUs (AMD EPYC).", "Together these used 7.8 vCPU-hours."]}}